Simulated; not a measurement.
{"formula": "Nb6FeGa2", "space_group": "P-62m", "property": "plasma frequency and Fermi velocity", "method": {"name": "r²SCAN", "program": "The DFT code and BoltzTraP2 26.3.1", "known_error": "In our tests on 28 metals, its plasma frequencies missed the measured ones by 13% in the median and were mostly too high, most of all in the magnets Fe and FeSn, at 1.7 and 2.6 times the measured."}, "notes": ["BoltzTraP2 interpolated the bands from 294 irreducible k-points. The sums over the Fermi surface are at 300 K, without spin–orbit coupling. The plasma frequency is Drude's, unscreened. All electrons are taken to have one mean free path λ, which isn't calculated. Correlations that make electrons heavier are left out.", "These are the figures of the magnetic order that is given, and can change much with that order.", "The remaining notes are on the crystal's structure and ground state.", "r²SCAN puts the magnetic metals Cr, Fe and Co too low in energy beside many of their compounds, so one that has been made can seem unstable, most of all where that element is among its competing phases.", "r²SCAN can give a metal moments that are too large, or that the real one lacks, and can choose the wrong order."], "structure": {"cell": {"a": 7.203, "c": 3.341}, "sites": [["Nb", "3f", 0.4128, 0, 0], ["Nb", "3g", 0.7469, 0, 0.5], ["Fe", "1a", 0, 0, 0], ["Ga", "2d", "1/3", "2/3", 0.5]], "relaxed_in": "r²SCAN", "starting_structure": "a calculated one from the Alexandria database"}, "values": {"plasma_frequency_eV": 3.53, "rms_fermi_velocity_1e5_m_per_s": 3.63, "resistivity_times_mean_free_path_1e-16_ohm_m2": 15.3, "lowest_plasma_frequency_eV": 2.34, "highest_plasma_frequency_eV": 5.14, "resistivity_times_mean_free_path_along_best_axis_1e-16_ohm_m2": 7.47, "resistivity_times_mean_free_path_along_worst_axis_1e-16_ohm_m2": 32.4, "spin_polarisation_of_current_percent": 8}, "ground_state": {"method": "r²SCAN", "program": "dft", "energy_above_hull_meV_per_atom": 53, "magnetic_order": "ferromagnetic"}, "notes_on_the_results": {"notes": ["The plasma frequency is 2.34 eV in the ab plane and 5.14 along c, with a root mean square of 3.53.", "The resistivity times λ is 32.4 × 10⁻¹⁶ Ω m² in the ab plane and 7.47 along c, with a harmonic mean of 15.3.", "The mean plasma frequency is 2.59 eV for the majority spin and 2.39 eV for the minority spin, which add in squares. In these sums the two spins have 0.33 and 0.28 states per eV and atom, with root-mean-square velocities of 3.62 and 3.63 × 10⁵ m/s. With one relaxation time, the current's spin polarisation is 8%, in favour of the majority spin."]}, "run_times": {"this_property": ["r²SCAN single point with band energies, 5 runs (9 atoms, 720 k-points, spin-polarised): from 23 s (bands at 132 k-points) to 57 s (bands at 320 k-points) on 16 vCPUs (AMD EPYC), summing to 3.2 min.", "BoltzTraP2, band interpolation and Boltzmann transport, 3 runs (9 atoms, 17 bands): from 6 s (64 irreducible k-points) to 6 s (294 irreducible k-points) on 4 vCPUs (AMD EPYC), summing to 18 s.", "Together these used 53 vCPU-minutes."]}}